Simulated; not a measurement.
{"formula": "Ba2SiO4", "space_group": "Pnma", "property": "Seebeck coefficient against doping and temperature", "of": {"carriers": "holes"}, "method": {"name": "Boltzmann equation at a constant relaxation time, on r²SCAN's bands with spin–orbit coupling", "program": "The DFT code and BoltzTraP2 26.3.1", "known_error": "In our only tests with gaps over 1 eV in r²SCAN, on three oxides and TiCoSb, whose gaps reach 2.2 eV, it fell short of all 14 measured coefficients, typically by a third. Our checks add no k-points between the lines that a note describes, so a value can occasionally be off by several times what they show, above all where many bands cross near an edge, as in a supercell."}, "notes": ["Each mass is that of one parabolic band with as many holes and the same conductivity or Seebeck coefficient.", "The values without an axis are for grains of all orientations side by side.", "While one sign of carrier conducts, the coefficient depends on how the relaxation time changes with energy, and not on its length. The second set of values has scattering in proportion to the density of states, which in doped crystals missed measurements by more, nearly always falling short, and sometimes had the wrong sign.", "Doping only moves the Fermi level in the static crystal's bands, which is crude at 10²¹ per cm³. Phonon drag and polarons are left out, and whether the crystal can be so doped or so heated isn't calculated.", "The remaining notes are on the crystal's structure and ground state.", "The gap in r²SCAN is typically 20 to 30% too narrow, by our tests."], "caution": "Some of these results are doubtful; see the notes after them.", "structure": {"cell": {"a": 7.521, "b": 5.802, "c": 10.257}, "sites": [["Ba", "4c", 0.0086, 0.25, 0.1943], ["Ba", "4c", 0.3389, 0.25, 0.9155], ["Si", "4c", 0.272, 0.25, 0.5794], ["O", "4c", 0.1941, 0.25, 0.4291], ["O", "4c", 0.4885, 0.25, 0.584], ["O", "8d", 0.1929, 0.0189, 0.6498]], "relaxed_in": "r²SCAN", "starting_structure": "a calculated one from the Materials Project"}, "values": {"net_doping_per_cm3": [1e+18, 1e+19, 1e+20, 1e+21], "seebeck_coefficient_microvolt_per_K": {"300 K": [760, 562, 364, 165], "600 K": [812, 614, 415, 216], "900 K": [840, 642, 443, 244]}, "seebeck_coefficient_with_scattering_by_density_of_states_microvolt_per_K": {"300 K": [752, 554, 356, 159], "600 K": [794, 596, 397, 196], "900 K": [819, 621, 422, 222]}, "seebeck_coefficient_by_axis_microvolt_per_K": {"a": {"300 K": [762, 564, 365, 165], "600 K": [807, 609, 410, 210], "900 K": [830, 632, 433, 233]}, "b": {"300 K": [764, 566, 367, 170], "600 K": [830, 632, 434, 237], "900 K": [871, 672, 474, 277]}, "c": {"300 K": [726, 528, 330, 140], "600 K": [835, 636, 439, 252], "900 K": [897, 699, 501, 307]}}, "conductivity_over_relaxation_time_1e18_per_ohm_m_s": {"300 K": [0.0071, 0.071, 0.71, 6.8], "600 K": [0.0058, 0.058, 0.58, 5.5], "900 K": [0.0045, 0.045, 0.45, 4.3]}, "conductivity_over_relaxation_time_by_axis_1e18_per_ohm_m_s": {"a": {"300 K": [0.017, 0.17, 1.7, 17], "600 K": [0.014, 0.14, 1.4, 13], "900 K": [0.011, 0.11, 1.1, 10]}, "b": {"300 K": [0.0029, 0.029, 0.28, 2.7], "600 K": [0.0025, 0.025, 0.25, 2.5], "900 K": [0.0022, 0.022, 0.22, 2.2]}, "c": {"300 K": [0.0011, 0.011, 0.1, 0.85], "600 K": [0.0008, 0.008, 0.079, 0.75], "900 K": [0.00076, 0.0076, 0.076, 0.75]}}, "fermi_level_below_the_valence_band_top_eV": {"300 K": [-0.17, -0.11, -0.05, 0.02], "600 K": [-0.39, -0.27, -0.15, -0.02], "900 K": [-0.63, -0.45, -0.27, -0.08]}, "conductivity_mass_in_electron_masses": {"300 K": [4.0, 4.0, 4.0, 4.2], "600 K": [4.9, 4.9, 4.9, 5.1], "900 K": [6.2, 6.2, 6.2, 6.5]}, "seebeck_mass_in_electron_masses": {"300 K": [7.9, 7.9, 7.8, 7.0], "600 K": [5.9, 5.9, 5.9, 5.5], "900 K": [4.9, 4.9, 4.9, 4.7]}, "highest_power_factor_over_relaxation_time_1e10_W_per_m_K2_s": {"300 K": 19, "600 K": 26, "900 K": 26}, "doping_at_that_power_factor_per_cm3": {"300 K": 9e+20, "600 K": 1e+21, "900 K": 1e+21}, "seebeck_coefficient_at_that_power_factor_microvolt_per_K": {"300 K": 178, "600 K": 216, "900 K": 244}, "gap_of_these_bands_eV": 5.4}, "ground_state": {"method": "r²SCAN", "program": "dft", "energy_above_hull_meV_per_atom": 0, "magnetic_order": "none"}, "notes_on_the_results": {"notes": ["The bands have a gap of 5.40 eV, against a gap of 5.40 eV without spin–orbit coupling.", "Within 0.3 eV of their top, the valence bands have maxima at Γ (one valley), at a point near k = (0, 0.32, 0.5) (2 valleys, 0.02 eV lower), at the zone-boundary point k = (0, 0.5, 0) (one valley, shared by 2 bands, 0.08 eV lower), at the zone-boundary point k = (0, 0, 0.5) (one valley, 0.15 eV lower) and further off at other points. Here k is in the reciprocal axes of the conventional cell. Valleys with a barrier of under 15 meV between them count as one. Where two bands cross, the interpolation can make the crossing look like a valley.", "The sums count the calculated bands' states within 1.2 eV of the band edges, with BoltzTraP2's limit on the Fermi function's argument (fd._FD_XMAX) set to 60. For the second set, our script finds the mean squared velocity at each energy in bins of 0.005 meV, on up to eight randomly shifted k-meshes.", "BoltzTraP2 interpolated the bands from 248 k-points that symmetry leaves distinct, and misses further points near the edges by about 1 meV. The crystal's lattice planes lie up to 10.3 Å apart, so each k-point near a band edge was put on a line of 12 across the zone, at right angles to those planes. As a check, the sums were repeated with lines of half as many, and with a Fourier series that is smoother from one line to the next, each time with other random shifts. That changes the given tables of Seebeck coefficients and conductivities by 4% or less, with a coefficient's size taken as at least 86 μV/K and at most 500.", "The highest power factor is sought among the dopings of 10¹⁷ to 10²¹ per cm³ that give the coefficient the carriers' own sign, and leave the Fermi level within 0.5 eV of the gap. At 600 and 900 K it is still rising at one of those limits."]}, "run_times": {"this_property": ["r²SCAN+SOC single point with band energies, 4 runs (28 atoms, 24 k-points): from 25 s (bands at 17 k-points) to 1.8 min (bands at 163 k-points) on 16 vCPUs, summing to 4.1 min.", "BoltzTraP2, band interpolation and Boltzmann transport, 3 runs (28 atoms, 30 bands): from 40 s (248 irreducible k-points) to 42 s (155 irreducible k-points) on 4 vCPUs (AMD EPYC), summing to 2.0 min.", "BoltzTraP2, band interpolation and search for valleys (28 atoms, 30 bands, 91 irreducible k-points): 3 s on 4 vCPUs (AMD EPYC).", "Together these used 73 vCPU-minutes."]}}